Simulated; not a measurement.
{"formula": "Yb2Si2O7", "space_group": "C2/m", "property": "refractive index and optical absorption", "method": {"name": "r²SCAN by independent particles, moved to HSE06's gap, without excitons, local fields, phonons or spin–orbit coupling", "program": "dft", "known_error": "We have no test on compounds of ytterbium, and in our tests on 54 other crystals with direct gaps over 1.2 eV, it missed the refractive index measured below the gap by 3% on average."}, "notes": ["Spin–orbit coupling, which is left out, splits a partly filled f shell, and may change the gap and this spectrum markedly.", "The onsets share the error of HSE06's gap. We have no test on such magnets, and in our tests on 44 magnetic insulators of 3d metals HSE06 missed the measured gap by 0.7 eV on average.", "The remaining notes are on the crystal's structure and ground state.", "r²SCAN binds trivalent Yb too weakly, by about 0.6 eV for each Yb atom beyond its usual error, and divalent YbCl₂ by 0.4, in our tests against measurement. It also puts Yb's filled 4f levels too high, which narrows the gap of a compound of divalent Yb or closes it.", "Beside the open 4f shell of trivalent Ce, Eu or Yb, the gap in r²SCAN usually opens at the 4f levels, and was 4 to 8 times too narrow in our tests on five oxides.", "With spin–orbit coupling a gap in r²SCAN is usually too narrow, so it needn't be nearer the real one than the gap without.", "r²SCAN can choose the wrong magnetic order, or give one to a crystal that really has none."], "caution": "Some of these results are doubtful; see the notes after them.", "structure": {"cell": {"a": 6.79, "b": 8.922, "c": 4.702, "beta": 102.25}, "sites": [["Yb", "4g", 0, 0.3084, 0], ["Si", "4i", 0.2182, 0, 0.4094], ["O", "2c", 0, 0, 0.5], ["O", "4i", 0.3836, 0, 0.7147], ["O", "8j", 0.2347, 0.1504, 0.2183]], "relaxed_in": "r²SCAN", "starting_structure": "a measured one from the Crystallography Open Database"}, "values": {"refractive_index_at_long_wavelengths": 1.67, "electronic_permittivity": 2.78, "refractive_index_at_589_nm": 1.68, "refractive_index_at_589_nm_by_polarisation": {"at 12° from c": 1.65, "along b": 1.69, "at 25° from a": 1.7}, "birefringence_at_long_wavelengths": 0.042, "birefringence_at_589_nm": 0.044, "abbe_number": 71, "onset_of_direct_absorption_at_1_per_μm_eV": 4.8, "onset_above_band_gap_eV": 0.0, "onset_of_direct_absorption_at_10_per_μm_eV": 5.33, "direct_absorption_at_589_nm_per_μm": 0, "efficiency_of_an_ideal_solar_cell_0.5_μm_thick_by_direct_absorption_percent": 0.0}, "measured": ["Measured: refractive index 1.758 (keiviite-(Yb), thortveitite type, single crystal, at 589 nm, middle principal value, natural mineral, some Y substitution).", "Measured: refractive index 1.77 (at 589 nm, greatest principal value).", "Measured: refractive index 1.768 (keiviite-(Yb), thortveitite type, single crystal, at 589 nm, greatest principal value, natural mineral, some Y substitution)."], "ground_state": {"method": "r²SCAN", "program": "dft", "energy_above_hull_meV_per_atom": 0, "magnetic_order": "antiferromagnetic", "kind_of_order_is_decided_in_this_method": false}, "notes_on_the_results": {"notes": ["The shift to HSE06's gap, of 3.78 eV, is probably set by d or f levels. It would then be false for the other transitions, and this spectrum far from the real one.", "Every transition is moved up by 3.78 eV, which makes the least direct gap 4.80 eV, as in HSE06. That is also its band gap.", "The transition across r²SCAN's least direct gap is forbidden or nearly so: its Kane energy 2|p|²/m is under 0.01 eV. No transition at that point up to 3.0 eV higher has a mean Kane energy of 1 eV.", "The polarisations' onsets lie close together: their spread, from where one reaches 1 per μm to where all do, is 0.02 eV.", "Up to 12 eV, the mean ε₂, smoothed, has a peak of 0.68 at 5.5 eV.", "The shift exceeds the gap that it corrects, so the strength of the absorption near the edge is uncertain. Where that absorption is strong, the index is uncertain too, even at long wavelengths. In a magnet one shift for all transitions is crude, and those within an ion's own shell, which colour many such crystals, are missing. r²SCAN misplaces the f levels of Yb, so the transitions from or to them are unreliable.", "The remaining notes are on the crystal's structure and ground state.", "The magnetic order is undecided, since the states that were compared may fill their orbitals differently."]}, "run_times": {"this_property": ["HSE06 single point with band energies (22 atoms, 24 k-points, bands at 4 k-points, spin-polarised): 12 min on 16 vCPUs (AMD EPYC).", "r²SCAN single point with independent-particle optics, 2 runs (22 atoms, 144 k-points, spin-polarised): 62 s (1 k-point for the optics, 48 empty bands) and 11 min (82 empty bands) on 16 vCPUs (AMD EPYC).", "Together these used 6.4 vCPU-hours."]}}